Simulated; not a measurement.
{"property": "XPS core-level shifts at a defect", "host": "β-Ga₂O₃", "formula": "Ga2O3", "space_group": "C2/m", "defect": "Al on a site of Ga next to Be on a site of Ga", "symbol": "Al_Ga–Be_Ga(-1)", "charge": -1, "series": ["Core-level shifts of Al in β-Ga₂O₃", "Core-level shifts of Be in β-Ga₂O₃", "Core-level shifts of the host's atoms around a guest on a site of Ga next to Be on a site of Ga in β-Ga₂O₃"], "method": "Every value is calculated by DFT, and not measured, in the plane-wave PAW program VASP 6.6.1. The cell has 170 sites, on a lattice from r²SCAN in our DFT code, with one mean-value k-point, a cutoff of 410 eV, a finer grid for the density than usual and the PAW files Al_GW, Be_GW, Ga_d_GW and O. The start is the lowest state of this charge in an earlier search of many sites, shapes and spins, in r²SCAN and HSE06. Its relaxation is in the meta-GGA r²SCAN, as a closed shell. That state's bonds, charges and core levels are used to choose at most three atoms, within 5.5 Å of the defect. On that structure, r²SCAN, the screened hybrid HSE06 and the GGA PBEsol give each one's binding energy as the difference of two total energies (ΔSCF), without and with a whole core hole. Its electron leaves the cell, the valence electrons relax, and the atoms and the other core electrons are held. The hole has no spin, and there is no spin–orbit coupling. Such an energy holds a constant of the PAW file, so only its shift is given, from a reference in the same supercell. Our own code aligns each cell with the perfect one by its far atoms' core levels, and takes out the potential of a charged defect's images, as Kumagai and Oba's point charges (Phys. Rev. B 89, 195205) in the crystal's calculated static permittivity. Bader charges are from critic2, with the smooth valence density summed in the whole density's basins, so they can differ from all-electron ones. The warm-ups start from neutral atoms' density, which in a charged cell draws a harmless warning from VASP's mixer (BRMIX).", "definitions": "A positive shift is to a higher binding energy. It's that between two peaks of one sample, with one Fermi level, in the limit of few defects. A defect that moves the Fermi level also moves all the peaks together, which isn't counted. A charged defect's own potential is counted, with no screening by free carriers or by a nearby defect of the other sign. The initial-state part is from the Kohn–Sham core level in the ground state, and the screening part is the rest, which is negative where the electrons screen the hole better than at the reference. The final state is the one that an SCF with a closed shell reached, and there are no satellites, widths or intensities. Few atoms lie beside a dilute defect, so a shift doesn't show that its peak could be seen. A small v is a vacancy.", "lab_check": "This method missed its lab check, whose mark was a mean miss of 25%. On 36 shifts of a host's atom with one or two known bonds changed, r²SCAN's mean miss was 0.63 eV, or 56% of the measured shifts' mean size (59% in HSE06 and 52% in PBEsol). Of the 34 that were measured at 0.3 eV or more, it gave 33 the right sign and 1 almost no shift, but it gave the smaller shift of Si–H in silicon the wrong sign. All are lines of O, C, Si, Ge or As, so no metal's line was checked, and none was measured at a lone defect in a bulk crystal. They are of the same bond at a surface, at an interface or in a film, where its strain, screening and charge differ. Our shift was too large in 13 of the 14 where our defect was charged (mostly O–H), and too small in 15 of the 22 where it was neutral. On 6 shifts between two forms of a guest, mostly in heavily doped or implanted samples, r²SCAN's mean miss was 2.55 eV (89%), with every sign right. Most of that miss is from two shifts in SiO₂ between forms of opposite charge, which it made about 2.5 times too large.", "known_error": "In our tests in r²SCAN, a cell about twice as large moved 35 shifts at 16 charged defects by a mean 0.02 eV (1.5% of their mean size) and at most 0.08, and 12 shifts at 6 neutral ones by a mean 0.04 eV (6%) and at most 0.15, at a deep defect in silicon. A cutoff of 600 eV with harder PAW files for the light elements moved 20 shifts by a mean 0.01 eV (0.7%). Like atoms' core levels in the perfect cells differ by up to 0.04 eV, and mostly by under 0.01, so a shift of under 0.1 eV means little. Searching 61 defects again, with three times the random moves, found a lower state at 7 of their 183 stable charges (4%).", "notes": ["In our tests on a few gas molecules, the frozen core of this PAW file for Al put two Al 2p shifts a mean 0.15 eV (12%) off all-electron ΔSCF's in PySCF.", "For Be 1s, r²SCAN's initial-state shifts are rough, and so are its screening parts. The whole shifts aren't affected."], "lines": [{"line": "Al 2p", "atom": "Al1", "which": "the defect's own Al", "neighbours_in_r²SCAN": "6 O at 1.87 to 1.99 Å", "Bader_charge_in_r²SCAN_e": 2.53, "against": "the line of Al_Ga(0) in the same crystal", "shift_eV": {"r²SCAN": -0.4, "HSE06": -0.41, "PBEsol": -0.39}, "agreement_between_methods": "The three methods agree on the sign. They span 0.02 eV, or 5% of their mean size.", "parts_in_r²SCAN_eV": {"initial_state": -0.39, "screening": -0.01}, "alignment_and_images_included_in_r²SCAN_eV": -0.35, "reference_sites_in_r²SCAN": [{"neighbours": "6 O at 1.88 to 2.00 Å", "Bader_charge_e": 2.53}]}, {"line": "Be 1s", "atom": "Be2", "which": "the defect's own Be", "neighbours_in_r²SCAN": "4 O at 1.64 to 1.84 Å", "Bader_charge_in_r²SCAN_e": 1.74, "against": "the line of Be_Ga(-1) in the same crystal", "shift_eV": {"r²SCAN": 0.03, "HSE06": 0.03, "PBEsol": 0.03}, "agreement_between_methods": "The three methods agree that it's within 0.1 eV of zero. They span 0.00 eV.", "parts_in_r²SCAN_eV": {"initial_state": 0.02, "screening": 0.01}, "alignment_and_images_included_in_r²SCAN_eV": 0.0, "reference_sites_in_r²SCAN": [{"neighbours": "4 O at 1.65 to 1.83 Å", "Bader_charge_e": 1.74}]}, {"line": "O 1s", "atom": "O6", "which": "the O whose bonds the defect changes most, or one of several such, which is on or near a site of its own, 1.8 Å from the nearest part of the defect", "neighbours_in_r²SCAN": "1 Be at 1.84 Å, 2 Ga at 1.98 to 2.07 Å and 1 Al at 1.99 Å", "Bader_charge_in_r²SCAN_e": -1.48, "against": "the line of O on the same kind of site in the perfect crystal", "shift_eV": {"r²SCAN": -1.0, "HSE06": -1.04, "PBEsol": -0.96}, "shift_from_the_mean_line_of_all_its_sites_eV": {"r²SCAN": -0.9, "HSE06": -0.94, "PBEsol": -0.85}, "agreement_between_methods": "The three methods agree on the sign. They span 0.08 eV, or 8% of their mean size.", "parts_in_r²SCAN_eV": {"initial_state": -1.16, "screening": 0.16}, "alignment_and_images_included_in_r²SCAN_eV": -0.36, "reference_sites_in_r²SCAN": [{"is_this_atom's": true, "share": 0.33, "neighbours": "4 Ga at 1.87 to 2.08 Å", "Bader_charge_e": -1.31, "shift_from_the_mean_eV": 0.1}, {"share": 0.33, "neighbours": "3 Ga at 1.84 to 1.94 Å", "Bader_charge_e": -1.3, "shift_from_the_mean_eV": 0.12}, {"share": 0.33, "neighbours": "3 Ga at 1.84 to 1.94 Å", "Bader_charge_e": -1.3, "shift_from_the_mean_eV": -0.22}]}], "structure_in_r²SCAN": {"shape": "One Al lies on a 6-fold site of Ga, with 6 O at 1.87 to 1.99 Å. One Be lies on a 4-fold site of Ga, with 4 O at 1.64 to 1.84 Å. Those two atoms are 3.39 Å apart. The site of Ga that holds Al is of kind 2 of 2, which has 6 O at 1.94 to 2.07 Å in the perfect crystal. The site of Ga that holds Be is of kind 1 of 2, which has 4 O at 1.84 to 1.87 Å in the perfect crystal.", "largest_force_eV_per_Å": 0.02, "nearest_and_most_shifted_atoms": {"columns": "atom, x, y and z (Å from the defect's middle), Bader charge (e), and initial-state shift (eV; Al 2p, Be 1s, Ga 2p and O 1s) from its own site in the perfect crystal, or for one of the defect's own atoms from its reference", "rows": ["Al1 0.774 -0.740 -1.315 +2.53 -0.39", "Be2 -0.774 0.741 1.315 +1.74 +0.02", "O3 -1.653 -0.620 1.043 -1.40 -1.00", "O4 -1.638 2.114 1.031 -1.40 -0.96", "O5 -0.291 0.746 2.927 -1.41 -1.03", "O6 0.562 0.698 0.048 -1.48 -1.16", "O7 -1.057 -0.781 -1.714 -1.39 -0.46", "O8 1.117 0.687 -2.501 -1.40 -0.52", "O9 1.126 -2.209 -2.512 -1.39 -0.49", "O10 2.630 -0.768 -0.725 -1.39 -0.47", "O11 0.626 -2.232 -0.016 -1.39 -0.44", "Ga12 -0.719 -2.170 1.290 +1.90 -0.43", "Ga13 -0.720 3.672 1.295 +1.90 -0.42", "Ga14 0.777 2.222 -1.330 +1.99 -0.40", "Ga15 2.423 0.747 0.718 +1.99 -0.40", "Ga16 0.803 -3.773 -1.401 +1.99 -0.22"]}, "references": {"Al_Ga(0)": "One Al lies on a 6-fold site of Ga, with 6 O at 1.88 to 2.00 Å. The site of Ga that holds Al is of kind 2 of 2, which has 6 O at 1.94 to 2.07 Å in the perfect crystal.", "Be_Ga(-1)": "One Be lies on a 4-fold site of Ga, with 4 O at 1.65 to 1.83 Å. The site of Ga that holds Be is of kind 1 of 2, which has 4 O at 1.84 to 1.87 Å in the perfect crystal."}, "primitive_cell_Å": ["0.0000 3.0398 0.0000", "-1.3888 0.0000 5.6410", "6.1283 -1.5199 0.0022"], "supercell_matrix": [[-2, -2, -1], [-4, 1, 0], [1, -1, -2]], "nearest_image_Å": 12.6}, "run_times": ["r²SCAN relaxation in VASP, with core levels and a triplet's single point, 3 runs (170 atoms): 1,392 to 2,228 s each on 16 vCPUs (AMD EPYC, Intel Xeon).", "r²SCAN relaxation of the perfect cell in VASP, with core levels (170 atoms): 1,010 s on 16 vCPUs (AMD EPYC).", "r²SCAN single point in VASP, and its Bader charges in critic2, 4 runs (170 atoms): 614 to 876 s each on 16 vCPUs (AMD EPYC).", "r²SCAN single points without a core hole and with each, in VASP, from a semilocal warm-up, 4 runs (170 atoms): 685 to 1,488 s each on 16 vCPUs (AMD EPYC).", "HSE06 single point without a core hole, in VASP, from a semilocal warm-up, 4 runs (170 atoms): 2,395 to 3,484 s each on 16 vCPUs (AMD EPYC, Intel Xeon).", "HSE06 single point with a core hole, in VASP, from a semilocal warm-up, 8 runs (170 atoms): 2,042 to 3,815 s each on 16 vCPUs (AMD EPYC, Intel Xeon).", "PBEsol single points without a core hole and with each, in VASP, from a semilocal warm-up, 4 runs (170 atoms): 457 to 1,471 s each on 16 vCPUs (AMD EPYC).", "PBEsol single point without a core hole, in VASP, from a semilocal warm-up (170 atoms): 371 s on 16 vCPUs (AMD EPYC)."]}